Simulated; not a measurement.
{"formula": "TlPbVO5", "space_group": "C2/c", "property": "orbital make-up of the electronic states", "method": {"name": "r²SCAN, with Löwdin's projections of the states", "program": "our DFT code", "known_error": "In our tests on 61 crystals, our DFT code and VASP agreed within 0.05 eV on a centre and 1 point on a share nine times in ten, but another choice of orbitals often changes a share by 10 to 60% of itself, and typically moves a centre by 0.1 eV, or by 0.3 for an early metal's d and 0.7 for a metal's p."}, "notes": ["Our DFT code projects the states on free atoms' orbitals, made orthogonal by Löwdin's method, and our own script averages over energy, so counts and shares are approximate.", "A shell's centre is the mean energy of the middle 80% of its filled states, over all its element's atoms, and its marks are the means around their 10% and 90% points. Its count includes its share of the bonds, so a formally empty shell has one too.", "What a shell has below the lowest energy that is counted, as in the 2s bands of N, O and F, is left out, so its count can be short.", "Energies are from the valence-band top, and states are counted down to −12 eV, or −17 for Tl 6s and Pb 6s. A shell may have gaps between its marks, so its centre is a mean and needn't be a level. Weight in a distant band can pull a mark far out, and the centre too.", "The shares of the highest filled and the lowest empty state are means over any states that are degenerate with them. Those within 0.3 eV can differ, since a flatter band nearby can outweigh that state.", "The rest of the states lies in shells that aren't named, such as most elements' outer s, or in no orbital, as between the atoms. Most metals' empty p shells aren't projected on, so their neighbours' counts and shares take in part of that weight.", "These states are calculated without spin–orbit coupling, which would split Pb 6p and Tl 6p.", "The remaining notes are on the crystal's structure and ground state.", "In our tests on thirteen oxides of pentavalent V, the gap in r²SCAN was from 13% narrower than the measured one to 30% wider, and more often wider."], "structure": {"cell": {"a": 7.191, "b": 9.999, "c": 7.254, "beta": 112.95}, "sites": [["Tl", "4a", 0, 0, 0], ["Pb", "4e", 0, 0.3241, 0.25], ["V", "4e", 0, 0.6797, 0.25], ["O", "4e", 0, 0.0956, 0.25], ["O", "8f", 0.1171, 0.2215, 0.6288], ["O", "8f", 0.1669, 0.4213, 0.9246]], "relaxed_in": "r²SCAN", "starting_structure": "a calculated one from the Alexandria database"}, "values": {"filled_shells": {"Tl 6s": {"electrons_per_atom": 0.8, "centre_eV": -5.17, "lower_mark_eV": -6.2, "upper_mark_eV": -2.2}, "Tl 6p": {"electrons_per_atom": 0.7, "centre_eV": -3.19, "lower_mark_eV": -5.7, "upper_mark_eV": -1.3}, "Pb 6s": {"electrons_per_atom": 1.8, "centre_eV": -5.04, "lower_mark_eV": -6.6, "upper_mark_eV": -0.5}, "Pb 6p": {"electrons_per_atom": 0.8, "centre_eV": -2.77, "lower_mark_eV": -4.1, "upper_mark_eV": -0.9}, "V 3d": {"electrons_per_atom": 2.9, "centre_eV": -2.97, "lower_mark_eV": -4.2, "upper_mark_eV": -1.4}, "O 2p": {"electrons_per_atom": 4.8, "centre_eV": -2.04, "lower_mark_eV": -4.5, "upper_mark_eV": -0.6}}, "shares_within_0.3_eV_of_the_valence_band_top_percent": {"O 2p": 79, "Pb 6s": 11, "V 3d": 3, "Pb 6p": 2, "Tl 6s": 1, "the rest": 4}, "shares_within_0.3_eV_of_the_conduction_band_bottom_percent": {"Tl 6s": 32, "V 3d": 27, "O 2p": 18, "Pb 6p": 8, "Pb 6s": 1, "the rest": 13}, "shares_of_the_highest_filled_state_percent": {"O 2p": 76, "Pb 6s": 17, "V 3d": 3, "Pb 6p": 2, "Tl 6s": 1, "the rest": 2}, "shares_of_the_lowest_empty_state_percent": {"Tl 6s": 33, "V 3d": 29, "O 2p": 16, "Pb 6p": 8, "the rest": 13}}, "ground_state": {"method": "r²SCAN", "program": "our DFT code", "energy_above_hull_meV_per_atom": 0, "magnetic_order": "none"}, "run_times": {"this_property": ["Our DFT code, r²SCAN single point with density of states (16 atoms, 100 k-points, 900-point k-mesh for the density of states): 65 s on 16 vCPUs (Intel Xeon)."]}}